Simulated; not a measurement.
{"formula": "LuNbO4", "space_group": "P2/c", "property": "relaxed structure and formation energy", "method": {"name": "r²SCAN", "program": "dft", "known_error": "On oxides and halides in our tests, it missed measured formation enthalpies by 0.07 eV per atom and volumes by 1% on average. Its competing phases and elements may have used one too. Put on one zero, their energies agreed within 0.13 meV per atom in nine of ten, but about one magnetic run in fifty ended in another state."}, "notes": ["A learned potential took the relaxation's first steps, and DFT finished it. No distortion of lower symmetry was looked for, except any that an order of spins or orbitals brings, so the crystal may be unstable against one.", "The hull is built from a list of measured and predicted phases of these elements, in the same method. Most of those were relaxed by a learned potential and then loosely by DFT, which in a few left the potential's cell as it was.", "In our tests the cohesive energies of 22 transition metals missed by 0.4 eV per atom on average, and a compound carries its elements' errors in proportion.", "A label such as O1 counts that element's sites, in the structure's order.", "The formation energy is relative to hcp Lu (ferromagnetic in r²SCAN, unlike the real metal; the moments lower that metal by about 25 meV per Lu atom), bcc Nb and O₂ molecules.", "The relaxed crystal is itself among the listed phases, one from the Materials Project.", "In a wide-gap oxide of Ti, V, Nb, Ta, Mo or W, the gap in r²SCAN is typically 0 to 15% below the measured edge of absorption, by our tests."], "caution": "Some of these results are doubtful; see the notes after them.", "values": {"formation_energy_eV_per_atom": -3.421, "energy_above_hull_meV_per_atom": 0, "cohesive_energy_eV_per_atom": 7.11, "band_gap_eV": 3.84, "gap_is_direct": false, "least_direct_gap_eV": 4.08, "density_g_per_cm3": 7.8, "volume_Å3_per_atom": 11.78, "magnetic_order": "none", "dimensions_of_bonding": 3, "is_polar": false, "nearest_neighbours_Å": {"Nb–O": 1.86, "Lu–O": 2.27}, "neighbours": {"Lu": "8 O at 2.27 to 2.41 Å", "Nb": "6 O (2 at 1.86, 2 at 1.96 and 2 at 2.29 Å) [2 more O at 3.00 Å]", "O1": "1 Nb at 1.86 Å and 2 Lu at 2.27 and 2.32 Å", "O2": "2 Nb at 1.96 and 2.29 Å and 2 Lu at 2.29 and 2.41 Å"}, "shortest_distances_of_other_pairs_Å": {"Nb–Nb": 3.45, "Lu–Nb": 3.48, "Lu–Lu": 3.68}, "lowest_mixture_of_other_formulas": [{"formula": "Lu3NbO7", "space_group": "P-1", "share_of_atoms": 0.611, "formation_energy_eV_per_atom": -3.596, "structure_is_by_analogy": true}, {"formula": "Nb2O5", "space_group": "C2/c", "share_of_atoms": 0.389, "formation_energy_eV_per_atom": -2.889, "structure_is_from": "the Materials Project"}], "energy_above_that_mixture_meV_per_atom": -100}, "structure": {"cell": {"a": 5.051, "b": 5.358, "c": 5.246, "beta": 95.29}, "sites": [["Lu", "2e", 0, 0.2409, 0.25], ["Nb", "2f", 0.5, 0.7088, 0.25], ["O", "4g", 0.2503, 0.0744, 0.5891], ["O", "4g", 0.2605, 0.4403, 0.9799]], "relaxed_in": "r²SCAN", "before_relaxation": {"source": "a calculated one from the Materials Project", "space_group": "P2/c", "cell": {"a": 5.05, "b": 5.329, "c": 5.235, "beta": 94.78}, "sites": [["Lu", "2e", 0, 0.2415, 0.25], ["Nb", "2f", 0.5, 0.7143, 0.25], ["O", "4g", 0.248, 0.0684, 0.5818], ["O", "4g", 0.257, 0.442, 0.979]]}}, "notes_on_the_results": {"notes": ["Through its 8 O, Lu shares edges with 4 Lu and 4 Nb, and corners with 4 Nb. Through its 6 O, Nb shares edges with 4 Lu and 2 Nb, and corners with 4 Lu.", "Another structure of this formula, one from the Materials Project in space group C2/c, lies 5 meV per atom below the crystal, which counts as a tie, and has nearly the same volume.", "No moments survive from a start with parallel spins.", "The band gap is indirect, from Γ to a point near k = (0.37, 0.5, 0.29). The least direct gap lies at Γ. Here k is in the reciprocal axes of the conventional cell."]}, "run_times": {"relaxation_and_ground_state": ["The learned potential PET-MAD, first guess at the structure, which DFT may not use (12 atoms): 19 s on 4 vCPUs (AMD EPYC).", "r²SCAN single point, 2 runs (12 atoms): 9 s (72 k-points, spin-polarised) and 13 s (280 k-points) on 4 vCPUs (AMD EPYC).", "r²SCAN relaxation (12 atoms, 72 k-points, 7 steps): 12 s on 4 vCPUs (AMD EPYC).", "r²SCAN single point with band energies (12 atoms, 72 k-points, bands at 148 k-points): 8 s on 16 vCPUs (AMD EPYC).", "r²SCAN single point with band energies, 2 runs (12 atoms, 72 k-points): 7 s (bands at 24 k-points) and 8 s (bands at 10 k-points) on 4 vCPUs (AMD EPYC).", "Together these used 6.7 vCPU-minutes."]}}